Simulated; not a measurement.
{"formula": "LaTcRhSi2", "space_group": "I-4m2", "property": "plasma frequency and Fermi velocity", "method": {"name": "r²SCAN", "program": "The DFT code and BoltzTraP2 26.3.1", "known_error": "In our tests on 28 metals, its plasma frequencies missed the measured ones by 13% in the median and were mostly too high, most of all in the magnets Fe and FeSn, at 1.7 and 2.6 times the measured."}, "notes": ["BoltzTraP2 interpolated the bands from 210 irreducible k-points. The sums over the Fermi surface are at 300 K, without spin–orbit coupling. The plasma frequency is Drude's, unscreened. All electrons are taken to have one mean free path λ, which isn't calculated. Correlations that make electrons heavier are left out."], "structure": {"cell": {"a": 4.249, "c": 10.003}, "sites": [["La", "2a", 0, 0, 0], ["Tc", "2c", 0, 0.5, 0.25], ["Rh", "2d", 0, 0.5, 0.75], ["Si", "4e", 0, 0, 0.3612]], "relaxed_in": "r²SCAN", "starting_structure": "a calculated one from the Open Quantum Materials Database"}, "values": {"plasma_frequency_eV": 3.59, "rms_fermi_velocity_1e5_m_per_s": 4.47, "resistivity_times_mean_free_path_1e-16_ohm_m2": 17.9, "lowest_plasma_frequency_eV": 2.83, "highest_plasma_frequency_eV": 4.76, "resistivity_times_mean_free_path_along_best_axis_1e-16_ohm_m2": 10.7, "resistivity_times_mean_free_path_along_worst_axis_1e-16_ohm_m2": 26.8}, "ground_state": {"method": "r²SCAN", "program": "dft", "energy_above_hull_meV_per_atom": 0, "magnetic_order": "none"}, "notes_on_the_results": {"notes": ["The plasma frequency is 2.83 eV in the ab plane and 4.76 along c, with a root mean square of 3.59. On their own k-mesh, these sums have 0.45 states per eV and atom at the Fermi level.", "The resistivity times λ is 26.8 × 10⁻¹⁶ Ω m² in the ab plane and 10.7 along c, with a harmonic mean of 17.9."]}, "run_times": {"this_property": ["r²SCAN single point with band energies, 3 runs (5 atoms, 512 k-points): from 16 s (bands at 89 k-points) to 37 s (bands at 320 k-points) on 4 vCPUs (Intel Xeon), summing to 79 s.", "BoltzTraP2, band interpolation and Boltzmann transport, 2 runs (5 atoms, 4 bands): 4 s (89 irreducible k-points) and 5 s (210 irreducible k-points) on 4 vCPUs (AMD EPYC).", "Together these used 5.9 vCPU-minutes."]}}